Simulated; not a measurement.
{"material": "amorphous La₅₃Ti₃₃Si₁₄ oxide", "family": "amorphous high-κ oxides", "design": {"base": "La", "second": "Si", "second_percent": 14, "third": "Ti", "third_percent": 33, "fourth": null, "fourth_percent": 0, "nitrogen": 0}, "nominal_atomic_percent": {"La": 19.38, "O": 63.44, "Si": 5.12, "Ti": 12.07}, "method": "One cell of this glass, which learned potentials quenched from the melt and DFT then relaxed. One cell's values scatter about the glass's. Springs kept the hot anions from pairing. So fast a quench leaves more disorder than a real glass has, and the composition may really crystallise or unmix. VASP then calculated the cells in r²SCAN+rVV10 at one k-point, without spin. A cell counts as relaxed if no force is over 0.15 eV/Å. A learned potential proposes how the ions follow a strain or a field, and directions in which it slides are pinned. That can leave one cell's modulus a fifth too high. The moduli are Voigt's averages, an upper bound. Neighbours are counted within 1.32 times the cation's usual distance to its three nearest anions, and their means are over the cations. The mean bond length averages each kind of bond's median. The formation energy is from the elements' crystals and molecules, whose runs had their own cutoff and k-meshes, with no correction. The electrons' responses are plain r²SCAN's. The spectrum is of independent electrons on a finer mesh, with the empty bands raised by HSE06's shift. Tauc's line is fitted where α is 30,000 to 200,000 per cm, and no gap is given where it ends well below the cells' lowest transitions. The index is at 633 nm, from ε∞ in a finite field, with that spectrum's dispersion.", "check_against_measurements": {"summary": "Against measurements on dense films and bulk glasses of oxides and oxynitrides, this method's mean error, and its root-mean-square error in a change, were: density 1% low and 5% (45 cases); Young's modulus 18% low and 21% (29 cases); index 1% high and 3% (34 cases); dielectric constant κ 3% low and 37% (76 cases); Tauc gap 13% low and 23% (31 cases, and 1 with no value). Over amorphous materials of all sorts, they were 1% high and 2% for 50 bond lengths, and 1% high and 13% for 53 coordination numbers. No formation energy or thermal conductivity was compared.", "properties": {"density": {"bar": "met", "least_change_taken_as_resolved": "12%"}, "Young's modulus": {"bar": "missed, with an error in a change of 21% (23% among films), against a bar of 11% and 64% for predicting no change", "least_change_taken_as_resolved": "26%"}, "refractive index": {"bar": "missed, with an error in a change of 4.1% among films, against a bar of 3.5% and 19% for predicting no change", "least_change_taken_as_resolved": "7%"}, "dielectric constant κ": {"bar": "missed, with an error in a change of 37% (45% among films), against a bar of 15% and 90% for predicting no change", "least_change_taken_as_resolved": "57%"}, "Tauc gap": {"bar": "missed, with an error in a change of 23%, against a bar of 9% and 39% for predicting no change", "least_change_taken_as_resolved": "26%"}, "mean bond length": {"bar": "missed, with an error in a change of 2.7% among films, against a bar of 2% and 22% for predicting no change", "least_change_taken_as_resolved": "4%"}, "mean coordination number": {"bar": "missed, with an error in a change of 13% (15% among films), against a bar of 10% and 69% for predicting no change", "least_change_taken_as_resolved": "17%"}}}, "known_limit": "In the comparison with measurements, five of nine films with much La or Zr had a calculated κ of 1.6 to 1.8 times the measured one, though two of LaLuO₃ had a third too little. So a rise in κ that comes from adding either may not be real.", "atoms_in_the_cell": {"La": 20, "O": 64, "Si": 5, "Ti": 12}, "density_g_per_cm3": 5.16, "youngs_modulus_gpa": 78.302, "mean_coordination": 6.27, "mean_bond_length_angstrom": 2.302, "formation_energy_ev_per_atom": -3.558, "static_dielectric_constant": 19.818, "refractive_index": 2.042, "tauc_gap_ev": 4.742, "bulk_modulus_gpa": 83.198, "shear_modulus_gpa": 29.149, "electronic_dielectric_constant": 4.026, "hse06_gap_between_levels_at_gamma_ev": 4.632, "failures": [], "structure_from_the_learned_potential": {"cubic_cell_side_angstrom": 11.336, "positions_angstrom": {"La": [[7.554, 5.683, 7.173], [4.222, 1.668, 0.892], [2.354, 6.453, 3.176], [1.755, 4.284, 10.46], [8.939, 10.118, 6.596], [3.086, 2.209, 4.889], [5.542, 8.981, 5.19], [10.463, 2.527, 7.562], [10.543, 1.449, 0.062], [10.603, 6.332, 8.551], [2.218, 10.343, 6.416], [1.428, 10.131, 2.398], [0.382, 9.509, 9.933], [10.258, 4.092, 4.172], [8.022, 10.712, 2.948], [4.49, 9.237, 0.807], [3.126, 7.013, 8.351], [4.562, 3.332, 8.125], [5.971, 5.978, 10.586], [6.279, 4.516, 3.515]], "O": [[2.786, 2.521, 2.638], [8.375, 5.587, 4.824], [2.709, 6.112, 0.739], [7.285, 4.147, 0.02], [6.028, 6.548, 5.134], [2.032, 10.674, 8.831], [1.041, 5.828, 5.486], [6.519, 1.524, 10.138], [3.927, 4.928, 9.702], [8.289, 1.061, 1.04], [4.035, 4.974, 4.049], [9.926, 9.367, 2.099], [1.177, 2.672, 0.695], [2.28, 8.802, 11.284], [10.797, 4.59, 10.047], [1.018, 8.099, 7.327], [8.265, 3.377, 3.029], [5.969, 2.834, 1.892], [8.4, 5.695, 9.472], [5.766, 10.292, 9.989], [4.394, 0.022, 5.466], [1.29, 4.945, 8.0], [3.234, 11.101, 1.382], [7.993, 8.802, 4.68], [0.298, 10.833, 0.334], [2.787, 1.579, 7.33], [1.125, 8.828, 4.687], [6.267, 8.804, 2.699], [5.899, 6.265, 1.803], [9.882, 7.652, 6.11], [7.049, 8.01, 0.342], [8.982, 2.578, 9.576], [6.749, 9.418, 7.144], [3.173, 4.375, 6.388], [9.566, 3.484, 0.779], [9.76, 4.717, 7.067], [9.748, 7.629, 11.233], [6.956, 3.532, 7.964], [4.195, 9.0, 7.48], [0.915, 3.262, 5.813], [3.156, 8.528, 2.639], [9.915, 10.879, 4.324], [8.359, 7.085, 2.466], [4.607, 7.834, 9.853], [0.605, 1.876, 9.358], [11.296, 0.152, 6.58], [1.177, 6.893, 10.084], [6.941, 0.05, 5.008], [5.15, 5.672, 7.445], [8.662, 0.833, 7.738], [0.098, 1.951, 3.014], [3.355, 2.132, 9.99], [1.614, 0.3, 4.488], [9.911, 2.139, 5.297], [6.024, 11.141, 1.168], [8.479, 10.259, 10.646], [0.921, 4.416, 2.77], [9.65, 8.708, 8.789], [5.964, 1.116, 7.384], [3.43, 7.29, 5.6], [0.656, 7.512, 1.419], [5.458, 2.43, 5.203], [7.052, 7.778, 9.074], [10.597, 6.979, 3.642]], "Si": [[5.77, 0.907, 5.759], [6.889, 7.541, 1.894], [1.553, 4.594, 6.449], [1.768, 7.302, 0.221], [1.232, 2.898, 2.299]], "Ti": [[2.206, 1.142, 8.962], [7.371, 1.827, 8.494], [8.43, 8.466, 10.176], [11.075, 0.788, 4.825], [9.011, 4.192, 10.448], [5.649, 9.057, 8.647], [10.123, 7.715, 1.741], [8.946, 7.249, 4.437], [0.378, 7.608, 5.679], [7.794, 2.849, 1.36], [6.989, 11.325, 11.017], [4.422, 5.861, 5.665]]}}, "structure_relaxed_by_dft": {"cubic_cell_side_angstrom": 11.328, "positions_angstrom": {"La": [[7.553, 5.699, 7.161], [4.217, 1.672, 0.886], [2.339, 6.462, 3.195], [1.772, 4.304, 10.449], [8.936, 10.109, 6.571], [3.07, 2.217, 4.9], [5.547, 8.973, 5.17], [10.461, 2.523, 7.563], [10.55, 1.469, 0.075], [10.6, 6.331, 8.554], [2.223, 10.322, 6.41], [1.428, 10.127, 2.392], [0.354, 9.519, 9.934], [10.26, 4.098, 4.192], [8.006, 10.702, 2.938], [4.486, 9.231, 0.79], [3.131, 7.008, 8.341], [4.574, 3.307, 8.106], [5.966, 5.964, 10.561], [6.28, 4.511, 3.505]], "O": [[2.794, 2.508, 2.648], [8.372, 5.571, 4.819], [2.695, 6.1, 0.746], [7.293, 4.156, 0.037], [6.042, 6.551, 5.123], [2.032, 10.649, 8.819], [1.042, 5.833, 5.493], [6.501, 1.534, 10.131], [3.936, 4.924, 9.688], [8.287, 1.06, 1.042], [4.03, 4.969, 4.053], [9.889, 9.348, 2.11], [1.205, 2.686, 0.689], [2.266, 8.804, 11.276], [10.795, 4.565, 10.043], [1.008, 8.086, 7.324], [8.268, 3.376, 3.043], [5.971, 2.824, 1.896], [8.409, 5.699, 9.472], [5.773, 10.3, 9.953], [4.386, 0.02, 5.466], [1.293, 4.938, 8.012], [3.23, 11.094, 1.349], [7.988, 8.804, 4.663], [0.258, 10.822, 0.358], [2.768, 1.584, 7.333], [1.106, 8.817, 4.667], [6.255, 8.792, 2.687], [5.885, 6.244, 1.785], [9.855, 7.638, 6.119], [7.034, 8.007, 0.326], [8.972, 2.573, 9.574], [6.749, 9.393, 7.132], [3.175, 4.377, 6.396], [9.563, 3.485, 0.791], [9.777, 4.718, 7.054], [9.747, 7.643, 11.216], [6.957, 3.541, 7.96], [4.188, 8.991, 7.468], [0.911, 3.263, 5.819], [3.159, 8.526, 2.626], [9.906, 10.876, 4.305], [8.34, 7.064, 2.454], [4.606, 7.839, 9.851], [0.599, 1.842, 9.359], [11.273, 0.121, 6.575], [1.166, 6.885, 10.084], [6.935, 0.052, 5.003], [5.155, 5.682, 7.441], [8.657, 0.824, 7.737], [0.099, 1.937, 2.989], [3.366, 2.145, 9.973], [1.619, 0.305, 4.493], [9.915, 2.135, 5.303], [6.015, 11.136, 1.159], [8.48, 10.254, 10.647], [0.932, 4.416, 2.792], [9.638, 8.723, 8.772], [5.961, 1.123, 7.385], [3.446, 7.293, 5.578], [0.655, 7.521, 1.444], [5.444, 2.441, 5.215], [7.041, 7.754, 9.05], [10.581, 6.953, 3.642]], "Si": [[5.763, 0.91, 5.758], [6.873, 7.525, 1.878], [1.555, 4.594, 6.454], [1.756, 7.301, 0.234], [1.239, 2.898, 2.3]], "Ti": [[2.209, 1.125, 8.968], [7.377, 1.83, 8.495], [8.415, 8.463, 10.158], [11.068, 0.778, 4.828], [9.004, 4.192, 10.444], [5.645, 9.045, 8.632], [10.106, 7.703, 1.734], [8.933, 7.24, 4.431], [0.356, 7.606, 5.68], [7.802, 2.852, 1.376], [6.988, 11.322, 11.001], [4.437, 5.857, 5.654]]}}, "run_times": ["melt and quench on the learned potential PET-MAD-S 1.6 (with VASP's single points, to correct its pressure), 6 runs (96 to 101 atoms): 5,152 to 5,828 s each on 4 vCPUs (Intel Xeon).", "r²SCAN+rVV10 relaxation in VASP, 6 runs (96 to 101 atoms): 396 to 1,682 s each on 16 vCPUs (AMD EPYC, Intel Xeon).", "r²SCAN response to a field in VASP, 4 runs (96 to 101 atoms): 1,817 to 3,098 s each on 16 vCPUs (AMD EPYC, Intel Xeon).", "r²SCAN+rVV10 force constants in VASP, 4 runs (96 to 101 atoms): 840 to 1,661 s each on 16 vCPUs (AMD EPYC).", "r²SCAN+rVV10 elastic constants in VASP, 6 runs (96 to 101 atoms): 1,824 to 3,241 s each on 16 vCPUs (AMD EPYC, Intel Xeon).", "HSE06 levels in VASP, 4 runs (96 to 101 atoms): 355 to 518 s each on 16 vCPUs (AMD EPYC, Intel Xeon).", "r²SCAN optical spectrum in VASP, 4 runs (96 to 101 atoms): 924 to 1,655 s each on 16 vCPUs (AMD EPYC, Intel Xeon)."]}